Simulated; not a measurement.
{"formula": "Ca4AsNSe", "space_group": "I4mm", "property": "elastic stiffness", "method": {"name": "r²SCAN, from the stresses under strains of about 1% with the atoms relaxed, at 0 K", "program": "dft", "known_error": "In our tests of r²SCAN on semiconductors and insulators without moments, the bulk modulus was typically 6% from the measured one (167 crystals), and the shear modulus 4%, mostly too high (57)."}, "notes": ["The constants are the independent ones, in Voigt's notation, with x along a and y in the plane of a and b.", "The first three moduli are a polycrystal's, as Hill's means of Reuss's and Voigt's bounds, and they give the sound speeds and the Debye temperature. The hydrostatic bulk modulus is a single crystal's, in the limit of zero pressure. The minimum conductivity is Cahill's estimate of what vibrations alone would carry in the same solid fully disordered, at high temperature, and isn't the crystal's.", "An elastically stable crystal can still have unstable vibrations.", "The remaining notes are on the crystal's structure and ground state.", "The gap in r²SCAN is typically 20 to 30% too narrow, by our tests."], "values": {"bulk_modulus_GPa": 58.2, "shear_modulus_GPa": 40.3, "young_modulus_GPa": 98.1, "poisson_ratio": 0.22, "elastically_stable": true, "elastic_constants_GPa": {"C11": 123, "C12": 15.3, "C13": 32.7, "C33": 116, "C44": 36.1, "C66": 37.5}, "density_g_per_cm3": 3.35, "hydrostatic_bulk_modulus_GPa": 58.1, "bulk_modulus_bounds_GPa": [58.1, 58.2], "shear_modulus_bounds_GPa": [39.8, 40.7], "universal_anisotropy_index": 0.12, "bulk_over_shear_modulus": 1.45, "young_moduli_along_x_y_z_GPa": [114, 114, 101], "linear_compressibilities_along_x_y_z_per_TPa": [5.98, 5.98, 5.24], "longitudinal_sound_speed_km_per_s": 5.78, "transverse_sound_speed_km_per_s": 3.47, "mean_sound_speed_km_per_s": 3.83, "debye_temperature_K": 400, "minimum_lattice_thermal_conductivity_W_per_m_K": 0.87}, "structure": {"cell": {"a": 4.637, "c": 15.121}, "sites": [["Ca", "2a", 0, 0, 0], ["Ca", "2a", 0, 0, 0.3279], ["Ca", "4b", 0, 0.5, 0.1597], ["As", "2a", 0, 0, 0.5237], ["N", "2a", 0, 0, 0.1725], ["Se", "2a", 0, 0, 0.8047]], "relaxed_in": "r²SCAN", "starting_structure": "a calculated one from the Alexandria database"}, "ground_state": {"method": "r²SCAN", "program": "dft", "energy_above_hull_meV_per_atom": 34, "magnetic_order": "none"}, "run_times": {"this_property": ["r²SCAN relaxation in a fixed cell for the elastic constants, 2 runs (7 atoms, 147 k-points, 4 steps): 14 s each on 16 vCPUs (AMD EPYC).", "r²SCAN relaxation in a fixed cell for the elastic constants, 3 runs (7 atoms, 147 k-points): from 13 s (3 steps) to 28 s (5 steps) on 4 vCPUs (AMD EPYC), summing to 67 s.", "Together these used 12 vCPU-minutes."]}}